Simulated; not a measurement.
{"formula": "Hf2VRu5B2", "space_group": "P4/mbm", "property": "Bader charges", "method": {"name": "r²SCAN, with Bader's analysis of the density", "program": "our DFT code", "known_error": "In our tests on over 100 crystals, our DFT code's and VASP's mean charges of an element differed by 0.01 e in the median, and by about 0.3 e at most, in perchlorates, where our DFT code's match a calculation with all the electrons."}, "notes": ["Sites are numbered by element in the order of the structure's list, and are given only where an element's atoms differ by 0.05 e or more.", "A Bader charge is not an oxidation state: in a salt it's usually smaller, and in an alloy it also counts how the atoms share the space.", "Our own script averages the atoms' charges, and gives any maximum of the density on a bond between two like atoms of a non-metal or metalloid to those atoms.", "Electrons between the atoms, as in an electride, count as an atom's unless the density has a maximum there.", "The values leave out spin–orbit coupling."], "structure": {"cell": {"a": 9.287, "c": 3.045}, "sites": [["Hf", "4g", 0.1758, 0.6758, 0], ["V", "2a", 0, 0, 0], ["Ru", "2c", 0, 0.5, 0.5], ["Ru", "8j", 0.0694, 0.2131, 0.5], ["B", "4g", 0.3767, 0.8767, 0]], "relaxed_in": "r²SCAN", "starting_structure": "a calculated one from the Alexandria database"}, "values": {"mean_charges_e": {"Hf": 1.74, "V": 1.13, "Ru": -0.77, "B": -0.37}, "charges_of_unlike_sites_e": {"Ru1": -0.57, "Ru2": -0.82}, "mean_basin_volumes_Å3": {"Hf": 12.1, "V": 9.5, "Ru": 16.5, "B": 7.7}}, "ground_state": {"method": "r²SCAN", "program": "our DFT code", "energy_above_hull_meV_per_atom": 0, "magnetic_order": "none"}, "run_times": {"this_property": ["Our DFT code, r²SCAN single point with Bader charges (20 atoms, 320 k-points): 40 s on 16 vCPUs (Intel Xeon)."]}}